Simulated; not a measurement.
{"formula": "MgInF5", "space_group": "C2/c", "property": "infrared spectrum", "method": {"name": "r²SCAN, from the harmonic vibrations at Γ and the Born charges", "program": "dft", "known_error": "In our tests of r²SCAN on 200 measured infrared and Raman lines of 41 crystals, half of the frequencies were within 1.6% and nine in ten within 7%, soft ones worst, but no intensity was compared with a measurement."}, "notes": ["By symmetry, the optical modes are 8Ag + 10Bg, seen in Raman spectra alone; and 10Au + 11Bu, seen in infrared spectra alone.", "Only a few kinds of bond are examined in naming a mode's motion, so it may also stretch others.", "The lines are at their harmonic, transverse frequencies. Stability away from Γ wasn't calculated. Intensities are areas, averaged over directions and for a mole of the formula as it's written. A relative one has the largest as 100, and is null where symmetry forbids the line. Brackets give the direction of the field that is absorbed. Only the main shares of the kinetic energy are given.", "The remaining notes are on the crystal's structure and ground state.", "The gap of a halide in r²SCAN is typically 25 to 35% too narrow, by our tests."], "structure": {"cell": {"a": 8.659, "b": 6.379, "c": 7.274, "beta": 114.39}, "sites": [["Mg", "4a", 0, 0, 0], ["In", "4e", 0, 0.4472, 0.25], ["F", "4e", 0, 0.1085, 0.25], ["F", "8f", 0.0168, 0.3102, 0.9618], ["F", "8f", 0.2452, 0.0404, 0.6316]], "relaxed_in": "r²SCAN", "starting_structure": "a calculated one from the Alexandria database"}, "values": {"infrared_active_lines": 21, "strongest_line_cm-1": 586, "its_intensity_km_per_mol": 376, "total_intensity_km_per_mol": 1757, "highest_polar_longitudinal_frequency_cm-1": 680, "lines": [{"frequency_cm-1": 53, "symmetry": "Bg", "relative_intensity": null, "raman_active": true, "kinetic_energy": "F 99%"}, {"frequency_cm-1": 81, "symmetry": "Bg", "relative_intensity": null, "raman_active": true, "kinetic_energy": "F 95%"}, {"frequency_cm-1": 105, "symmetry": "Ag", "relative_intensity": null, "raman_active": true, "kinetic_energy": "F 100%"}, {"frequency_cm-1": 110, "symmetry": "Bu (⊥ b)", "relative_intensity": 23, "raman_active": false, "kinetic_energy": "F 77%, In 21%"}, {"frequency_cm-1": 117, "symmetry": "Au (∥ b)", "relative_intensity": 0, "raman_active": false, "kinetic_energy": "F 98%"}, {"frequency_cm-1": 118, "symmetry": "Bu (⊥ b)", "relative_intensity": 14, "raman_active": false, "kinetic_energy": "F 76%, In 18%"}, {"frequency_cm-1": 141, "symmetry": "Ag", "relative_intensity": null, "raman_active": true, "kinetic_energy": "In 64%, F 36%"}, {"frequency_cm-1": 147, "symmetry": "Au (∥ b)", "relative_intensity": 28, "raman_active": false, "kinetic_energy": "F 84%"}, {"frequency_cm-1": 161, "symmetry": "Ag", "relative_intensity": null, "raman_active": true, "kinetic_energy": "F 75%, In 25%"}, {"frequency_cm-1": 167, "symmetry": "Bg", "relative_intensity": null, "raman_active": true, "kinetic_energy": "In 79%, F 21%"}, {"frequency_cm-1": 176, "symmetry": "Bg", "relative_intensity": null, "raman_active": true, "kinetic_energy": "In 72%, F 28%", "motion": "stretches In–F"}, {"frequency_cm-1": 181, "symmetry": "Bu (⊥ b)", "relative_intensity": 9, "raman_active": false, "kinetic_energy": "F 93%", "motion": "stretches In–F"}, {"frequency_cm-1": 201, "symmetry": "Bu (⊥ b)", "relative_intensity": 4, "raman_active": false, "kinetic_energy": "F 59%, Mg 32%"}, {"frequency_cm-1": 209, "symmetry": "Au (∥ b)", "relative_intensity": 7, "raman_active": false, "kinetic_energy": "F 93%"}, {"frequency_cm-1": 214, "symmetry": "Ag", "relative_intensity": null, "raman_active": true, "kinetic_energy": "F 97%"}, {"frequency_cm-1": 220, "symmetry": "Bu (⊥ b)", "relative_intensity": 22, "raman_active": false, "kinetic_energy": "F 77%, Mg 20%"}, {"frequency_cm-1": 237, "symmetry": "Bu (⊥ b)", "relative_intensity": 31, "raman_active": false, "kinetic_energy": "F 78%, In 19%"}, {"frequency_cm-1": 239, "symmetry": "Bg", "relative_intensity": null, "raman_active": true, "kinetic_energy": "F 96%"}, {"frequency_cm-1": 261, "symmetry": "Bg", "relative_intensity": null, "raman_active": true, "kinetic_energy": "F 89%"}, {"frequency_cm-1": 262, "symmetry": "Ag", "relative_intensity": null, "raman_active": true, "kinetic_energy": "F 96%", "motion": "stretches In–F"}, {"frequency_cm-1": 265, "symmetry": "Au (∥ b)", "relative_intensity": 10, "raman_active": false, "kinetic_energy": "F 84%", "motion": "stretches In–F"}, {"frequency_cm-1": 266, "symmetry": "Bg", "relative_intensity": null, "raman_active": true, "kinetic_energy": "F 88%"}, {"frequency_cm-1": 311, "symmetry": "Au (∥ b)", "relative_intensity": 0, "raman_active": false, "kinetic_energy": "Mg 72%, F 17%"}, {"frequency_cm-1": 329, "symmetry": "Bu (⊥ b)", "relative_intensity": 11, "raman_active": false, "kinetic_energy": "Mg 77%, F 22%", "motion": "stretches Mg–F"}, {"frequency_cm-1": 332, "symmetry": "Au (∥ b)", "relative_intensity": 3, "raman_active": false, "kinetic_energy": "Mg 52%, F 34%"}, {"frequency_cm-1": 364, "symmetry": "Au (∥ b)", "relative_intensity": 32, "raman_active": false, "kinetic_energy": "F 65%, Mg 33%", "motion": "stretches In–F"}, {"frequency_cm-1": 366, "symmetry": "Bu (⊥ b)", "relative_intensity": 15, "raman_active": false, "kinetic_energy": "Mg 79%, In 16%", "motion": "stretches Mg–F"}, {"frequency_cm-1": 370, "symmetry": "Ag", "relative_intensity": null, "raman_active": true, "kinetic_energy": "F 98%", "motion": "stretches In–F"}, {"frequency_cm-1": 419, "symmetry": "Bu (⊥ b)", "relative_intensity": 55, "raman_active": false, "kinetic_energy": "F 80%, Mg 18%", "motion": "stretches Mg–F and In–F"}, {"frequency_cm-1": 420, "symmetry": "Bg", "relative_intensity": null, "raman_active": true, "kinetic_energy": "F 99%", "motion": "stretches Mg–F and In–F"}, {"frequency_cm-1": 439, "symmetry": "Au (∥ b)", "relative_intensity": 62, "raman_active": false, "kinetic_energy": "F 72%, Mg 27%", "motion": "stretches Mg–F and In–F"}, {"frequency_cm-1": 451, "symmetry": "Ag", "relative_intensity": null, "raman_active": true, "kinetic_energy": "F 97%", "motion": "stretches In–F"}, {"frequency_cm-1": 476, "symmetry": "Au (∥ b)", "relative_intensity": 12, "raman_active": false, "kinetic_energy": "Mg 73%, F 25%", "motion": "stretches Mg–F"}, {"frequency_cm-1": 499, "symmetry": "Bg", "relative_intensity": null, "raman_active": true, "kinetic_energy": "F 95%", "motion": "stretches Mg–F and In–F"}, {"frequency_cm-1": 567, "symmetry": "Bu (⊥ b)", "relative_intensity": 26, "raman_active": false, "kinetic_energy": "F 70%, Mg 30%", "motion": "stretches Mg–F"}, {"frequency_cm-1": 568, "symmetry": "Ag", "relative_intensity": null, "raman_active": true, "kinetic_energy": "F 100%", "motion": "stretches In–F and Mg–F"}, {"frequency_cm-1": 586, "symmetry": "Au (∥ b)", "relative_intensity": 3, "raman_active": false, "kinetic_energy": "F 86%", "motion": "stretches Mg–F and In–F"}, {"frequency_cm-1": 586, "symmetry": "Bu (⊥ b)", "relative_intensity": 100, "raman_active": false, "kinetic_energy": "F 83%", "motion": "stretches In–F and Mg–F"}, {"frequency_cm-1": 595, "symmetry": "Bg", "relative_intensity": null, "raman_active": true, "kinetic_energy": "F 90%", "motion": "stretches In–F"}]}, "ground_state": {"method": "r²SCAN", "program": "dft", "energy_above_hull_meV_per_atom": 21, "magnetic_order": "none"}, "notes_on_the_results": {"notes": ["The Born charges, as means over directions and each element's atoms, are 2.14 for Mg, 3.14 for In and −1.06 for F. A line's dipole needn't follow from the mean Born charges, since their principal values run from −1.56 to −0.68 for F."]}, "run_times": {"this_property": ["r²SCAN DFPT Γ-point phonons, permittivity and Born charges with their ground state (14 atoms, 60 k-points, further k-points of its own for the field's response): 2.2 min on 4 vCPUs (Intel Xeon Platinum 8124M)."]}}